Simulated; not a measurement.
{"formula": "NbSbO4", "space_group": "Pna2_1", "property": "spin–orbit splittings at the band edges", "method": {"name": "r²SCAN with spin–orbit coupling", "program": "dft", "known_error": "In our tests on 11 semiconductors with no atom heavier than tellurium, r²SCAN's split-off energies were typically 5% under the measured ones (in Carrier and Wei, arXiv:cond-mat/0403409), while its gaps are usually too narrow, and its spin splittings have had only one test against measurement (Sakano et al., arXiv:1205.3005)."}, "notes": ["The bands, and so the gap, were made self-consistent with spin–orbit coupling, with no atom moved.", "Coordinates of k are in the reciprocal axes of the conventional cell.", "The remaining notes are on the crystal's structure and ground state.", "The gap in r²SCAN is typically 20 to 30% too narrow, by our tests."], "structure": {"cell": {"a": 5.567, "b": 4.93, "c": 11.915}, "sites": [["Nb", "4a", 0.1066, 0.014, 0], ["Sb", "4a", 0.0405, 0.4521, 0.253], ["O", "4a", 0.0768, 0.7025, 0.4361], ["O", "4a", 0.138, 0.2188, 0.5373], ["O", "4a", 0.1474, 0.8343, 0.8359], ["O", "4a", 0.1729, 0.1667, 0.1462]], "relaxed_in": "r²SCAN", "starting_structure": "a measured one from the Crystallography Open Database"}, "values": {"r²SCAN_gap_without_the_coupling_eV": 2.99, "r²SCAN_gap_with_the_coupling_eV": 2.96, "valence_top_at": "near k = (0, 0.08, 0)", "conduction_bottom_at": "near k = (0.15, 0.5, 0.4)", "valence_spin_splitting_meV": 5, "valence_spin_splitting_coefficient_α_eV_Å": "under 0.05", "conduction_spin_splitting_meV": 39, "conduction_spin_splitting_coefficient_α_eV_Å": 0.09}, "measured": ["Measured: band gap 3.1 eV (powder).", "Measured: band gap 3.12 eV (powder)."], "ground_state": {"method": "r²SCAN", "program": "dft", "energy_above_hull_meV_per_atom": 0, "magnetic_order": "none"}, "notes_on_the_results": {"notes": ["Without the coupling, neither edge is a threefold level that lies clear of the other bands, so no split-off energy is given.", "Spins at the valence edge: the band's two branches lie 5.2 meV apart. The edge lies 0.106 Å⁻¹ from Γ, where time reversal makes them meet, and 1.6 meV higher than the band there. Near Γ they have no splitting that is linear in k, or one with a coefficient under 0.05 eV Å. The fit gives about 0.027, which is too small to be resolved here.", "Spins at the conduction edge: the next level's spin isn't opposed to the edge's. The edge and the nearest level with an opposed spin lie 39 meV apart. The edge lies 0.174 Å⁻¹ from the zone-boundary point k = (0, 0.5, 0.5), where time reversal makes them meet, and 13 meV lower than the band there. Near that point they part by 2αk, with a linear coefficient α of 0.09 eV Å along [0 0 1] and next to nothing across it. The edge was found in a direction in which α is under 0.05 eV Å. The two branches carry next to no spin."]}, "run_times": {"this_property": ["r²SCAN+SOC single point with band energies (24 atoms, 24 k-points, with a search for the band edges over many further k-points): 80 s on 16 vCPUs (AMD EPYC)."]}}